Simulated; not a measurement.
{"material": "P6/mmm LaZn₅(0001) on P6₃/mmc Nb₂GaC(0001)", "family": "joints between two conductors", "design": {"substrate": "Nb2GaC", "film": "LaZn5", "fit": 1}, "method": "One abrupt interface between two stoichiometric slabs in vacuum, at 0 K, with the film strained to the substrate. Indices are on the axes of each space group's standard setting. Each crystal was relaxed beforehand in r²SCAN+rVV10 in VASP. The learned potential PET-MAD ranked its faces and endings, and with D3 chose the arrangement, and but for magnetic metals and some other magnets set the film's thinning and inner displacements and each slab's far face, which DFT holds as they are. r²SCAN+rVV10 in our DFT code (PAW, 480 eV, dipole correction) relaxed up to 6 Å on each side of the interface, and the same atoms of each slab alone, for up to three pairs of endings. The values are those of the pair with the highest work of separation less the cost of its two cuts, which is the potential's less what the bare slabs gain in DFT.", "check_against_measurements": {"summary": "The works were compared with published values for 30 pairs. The 6 pairs of solid elements, whose values rest on estimated surface energies, were 0.27 J/m² off (root mean square), but the 24 of a metal on a carbide, nitride or boride, mostly measured as liquid drops and then raised by 28% (the median by which the solid metals' calculated surface energies exceed their liquids' measured surface tensions), were 1.3 J/m² too high on average, and their differences hardly beat predicting none (1.15 against 1.26 J/m²). The work functions of 41 faces, nearly all of elements, were 0.31 eV off, and 0.11 eV too low on average. Works between other compounds, and the distance, are unchecked. About a fifth of the library was added after this comparison: most of its magnets, ordered alloys and semimetals, every crystal of over 24 atoms, and those with Pr, Nd or a noble gas.", "properties": {"work of separation": {"bar": "missed, with an error in a change of 1.18 J/m², against a bar of 0.45 and 1.44 for predicting no change", "least_change_taken_as_resolved": "1.45 J/m²"}, "contact potential": {"bar": "missed, with an error in a change of 0.41 eV, against a bar of 0.30 and 0.82 for predicting no change", "least_change_taken_as_resolved": "0.45 eV"}}}, "warnings": ["Nothing tests whether the two crystals would react, or whether this interface could be grown. Other faces, endings or oxygen contents can give very different values."], "substrate": {"formula": "Nb2GaC", "space_group": "P6_3/mmc", "lattice_lengths_A": [3.126, 3.126, 13.54], "face": "(0001)", "cells_in_the_ending": 1, "outer_planes_before_relaxing": "Nb, C at 1.2 Å, Nb at 2.5 Å", "bare_work_function_eV": 4.78}, "film": {"formula": "LaZn5", "space_group": "P6/mmm", "lattice_lengths_A": [5.41, 5.41, 4.183], "face": "(0001)", "cells_in_the_ending": 1, "outer_planes_before_relaxing": "Zn₃, LaZn₂ at 2.1 Å", "note": "The lattice lengths are the unstrained crystal's, and the bare levels the strained film's.", "bare_work_function_eV": 4.71}, "fit": "1 cell of LaZn₅(0001) on 3 of Nb₂GaC(0001), with [2-1-10] along [1-100], in 25.4 Å² and 42 atoms; the film is strained by +0.1% and +0.1% in the plane and +0.0% along its normal", "values": {"work_of_separation_J_per_m2": 4.27, "shortest_distance_across_A": 2.74, "contact_potential_eV": -0.08}, "standard_errors": {}, "definitions": {"work_of_separation_J_per_m2": "The energy to part the interface into two relaxed slabs, with the film still strained.", "shortest_distance_across_A": "The shortest distance between an atom of the substrate and one of the film.", "contact_potential_eV": "The film's work function less the substrate's, on the bare faces that join."}, "search": ["the learned potential PET-MAD, with D3's dispersion, relaxed 32 placings of 4 pairs of endings, and has a work of separation of 4.47 J/m² for this one", "Nb₂GaC ends, before relaxing and in one cell of its face, in Nb, C at 1.2 Å, Nb at 2.5 Å", "LaZn₅ ends, before relaxing and in one cell of its face, in Zn₃, LaZn₂ at 2.1 Å"], "other_endings": ["in the same DFT with LaZn₅ ending in LaZn₂, Zn₃ at 2.1 Å, which ranks 0.88 J/m² behind: contact potential −1.00 eV and work of separation 3.38 J/m² (its joined cell's furthest atom, of La, moved 0.33 Å)"], "bonding": "shortest distance across 2.74 Å (Zn–Nb, the film's atom first); contacts within 1.17 times their covalent radii and 0.7 Å of both atoms' shortest: Zn–Nb 35.4 per nm² at 2.74–3.32 Å", "structure": {"cell_A": [[0.0, 5.415, 0.0], [-4.689, -2.707, 0.0], [0.0, 0.0, 38.4]], "symbols": "Ga Nb C Nb Ga Nb C Nb Ga Nb C Nb Ga Nb C Nb Ga Nb C Nb Ga Nb C Nb La Zn Zn Zn Zn Zn La Zn Zn Zn Zn Zn La Zn Zn Zn Zn Zn", "substrate_atoms": 24, "positions_from_the_learned_potential_A": [[-3.12, 1.8, 7.25], [-1.57, 0.9, 9.36], [-3.13, -0.0, 10.58], [-3.13, 1.8, 11.81], [-1.56, 0.9, 13.97], [-3.14, 1.8, 16.13], [-3.16, 0.02, 17.34], [-1.56, 0.9, 18.48], [-4.69, -0.91, 7.25], [-3.13, -1.81, 9.36], [-0.0, -0.0, 10.58], [-0.0, 1.8, 11.81], [-3.13, -1.8, 13.97], [-0.0, 1.83, 16.13], [-0.0, 5.38, 17.34], [-3.13, -1.8, 18.48], [-1.56, 4.51, 7.25], [-0.0, 3.61, 9.36], [-1.57, 2.71, 10.58], [-1.57, -0.9, 11.81], [-0.0, 3.61, 13.97], [-1.55, 4.5, 16.13], [-1.53, 2.73, 17.35], [-4.69, 0.9, 18.75], [-0.0, 3.6, 31.13], [-3.13, 3.6, 31.15], [-1.56, 0.9, 31.14], [-0.01, 0.89, 29.05], [-2.36, -0.45, 29.06], [-2.35, 2.25, 29.06], [-0.01, 3.6, 26.95], [-3.13, 3.6, 26.96], [-1.57, 0.89, 26.96], [-0.0, 0.89, 24.88], [-2.35, -0.46, 24.88], [-2.35, 2.25, 24.88], [-0.01, 3.6, 22.84], [-3.13, 3.6, 22.8], [-1.57, 0.9, 22.8], [-0.0, 0.95, 20.73], [-2.3, -0.48, 20.73], [-2.4, 2.22, 20.73]], "relaxed_positions_A": [[-3.12, 1.8, 7.25], [-1.57, 0.9, 9.36], [-3.13, -0.0, 10.58], [-3.13, 1.8, 11.81], [-1.56, 0.9, 13.97], [-3.14, 1.79, 16.13], [-3.15, 0.01, 17.37], [-1.56, 0.9, 18.5], [-4.69, -0.91, 7.25], [-3.13, -1.81, 9.36], [-0.0, -0.0, 10.58], [-0.0, 1.8, 11.81], [-3.13, -1.8, 13.97], [-0.0, 1.82, 16.13], [-0.0, 5.38, 17.37], [-3.13, -1.81, 18.5], [-1.56, 4.51, 7.25], [-0.0, 3.61, 9.36], [-1.57, 2.71, 10.58], [-1.57, -0.9, 11.81], [0.0, 3.61, 13.97], [-1.54, 4.5, 16.14], [-1.54, 2.72, 17.37], [-4.69, 0.9, 18.77], [-0.0, 3.61, 31.23], [-3.13, 3.61, 31.25], [-1.56, 0.9, 31.24], [-0.0, 0.89, 29.15], [-2.35, -0.45, 29.16], [-2.35, 2.25, 29.16], [-0.0, 3.61, 27.05], [-3.13, 3.6, 27.06], [-1.57, 0.9, 27.06], [-0.0, 0.9, 24.95], [-2.35, -0.46, 24.95], [-2.35, 2.25, 24.95], [-0.0, 3.6, 22.92], [-3.12, 3.61, 22.85], [-1.57, 0.89, 22.85], [-0.0, 0.96, 20.76], [-2.29, -0.49, 20.75], [-2.4, 2.22, 20.76]], "largest_force_eV_per_A": 0.025}, "run_times": ["structure search with the learned potential PET-MAD and D3 (42 atoms): 85 s on 16 vCPUs (AMD EPYC).", "r²SCAN+rVV10 relaxation of a slab in our DFT code, 5 runs (18 to 42 atoms): 28 to 79 s each on 16 vCPUs (AMD EPYC, Intel Xeon).", "r²SCAN+rVV10 single point of a slab in our DFT code, 5 runs (18 to 42 atoms): 16 to 95 s each on 16 vCPUs (AMD EPYC, Intel Xeon)."]}